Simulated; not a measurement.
{"formula": "Ti3Nb3Sn2", "space_group": "R32", "property": "electric field gradients and quadrupole couplings", "method": {"name": "r²SCAN", "program": "dft", "known_error": "In our tests on 74 crystals, none a known magnet or with a U, 83 quadrupole couplings lay typically 10% from the measured ones, but small ones can be far off, and in four salts with nearly degenerate d orbitals Fe's Mössbauer splittings were mostly 1.6 to 3 times too large."}, "notes": ["The gradients are for atoms at rest. Vzz is the tensor's principal value of largest size. A coupling is the size of eQVzz/h, for the isotope's tabulated quadrupole moment Q (Stone, IAEA, INDC(NDS)-0833, 2021).", "Spin–orbit coupling is left out, which can move the gradients at and beside Sn. In our tests it moved some heavy elements' by next to nothing, and Bi's in Bi₂Se₃ by over half.", "The gradients are those of the magnetic state, whose order, uneven filling of the orbitals or slight distortion can give a site a gradient or an asymmetry that the structure's symmetry forbids. Where it makes a site's atoms differ, the largest is given. An NQR line leaves out the hyperfine field of that order, which would split it."], "caution": "Some of these results are doubtful; see the notes after them.", "structure": {"cell": {"a": 7.444, "c": 9.146}, "sites": [["Ti", "9d", 0.7417, 0, 0], ["Nb", "9e", 0.2428, 0, 0.5], ["Sn", "6c", 0, 0, 0.2443]], "relaxed_in": "r²SCAN", "starting_structure": "a calculated one from the Materials Project"}, "values": {"sites": {"Ti": {"Vzz_1e21_V_per_m2": -1.51, "asymmetry": 0.03, "isotope": "49Ti", "quadrupole_coupling_size_MHz": 9.04, "highest_NQR_line_MHz": 1.94}, "Nb": {"Vzz_1e21_V_per_m2": 7.54, "asymmetry": 0.02, "Vzz_axis": "towards a neighbouring Ti", "isotope": "93Nb", "quadrupole_coupling_size_MHz": 58.3, "highest_NQR_line_MHz": 9.72}, "Sn": {"Vzz_1e21_V_per_m2": 0.16, "asymmetry": 0.0}}}, "ground_state": {"method": "r²SCAN", "program": "dft", "energy_above_hull_meV_per_atom": 44, "magnetic_order": "ferromagnetic"}, "notes_on_the_results": {"notes": ["Among the atoms of Nb, Vzz lies along 3 different directions.", "By Löwdin's projections, Nb's d orbitals hold 4.51 electrons, and dxy + dx²−y² − (dxz + dyz)/2 − dz² is −0.20, with z along the axis of Vzz. These counts move charge from anions to cations, so they compare only between sites with like neighbours, and to about 0.03 electron. A positive imbalance makes Vzz more positive, but uneven p orbitals, which aren't counted, often outweigh it.", "At Ti and Sn, a coarser mesh of k-points may change the gradient by up to a quarter, or by 0.04 × 10²¹ V/m² where it is small.", "The remaining notes are on the crystal's structure and ground state.", "DFT often gives a metal weak moments that the real one lacks, so this one's may not be real."]}, "run_times": {"this_property": ["r²SCAN single point with electric field gradients, 2 runs (8 atoms, spin-polarised): 52 s (1,372 k-points) and 90 s (2,916 k-points) on 16 vCPUs (AMD EPYC).", "r²SCAN single point (8 atoms, 864 k-points, spin-polarised): 53 s on 16 vCPUs (AMD EPYC).", "Together these used 52 vCPU-minutes."]}}